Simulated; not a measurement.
{"formula": "Li2CdSnBr6", "space_group": "R3", "property": "band gap", "method": {"name": "HSE06, without phonons or spin–orbit coupling, but for the values that name the coupling", "program": "dft", "known_error": "In our tests on 31 oxides and halides of Zn, Cd, Ga, In, Ge, Sn or Sb, HSE06's gap was nearly always narrower than the measured one, by 0.55 eV on average."}, "notes": ["HSE06's band edges were sought on its k-mesh, at points where the ground state's bands lie at or near their edges, and where its own levels pointed to a narrower gap. So a place that symmetry doesn't fix is usually taken from those bands, and is only rough.", "The change that spin–orbit coupling makes to the gap is from HSE06 made self-consistent with it.", "Coordinates of k are in the reciprocal axes of the conventional cell."], "values": {"band_gap_eV": 3.35, "gap_type": "indirect", "valence_top_at": "near k = (0.28, −0.27, 1.26)", "conduction_bottom_at": "zone-boundary point k = (0.5, 0, 0.5)", "least_direct_gap_eV": 3.48, "least_direct_gap_at": "zone-boundary point k = (0, 0, 1.5)", "band_gap_with_spin_orbit_eV": 3.29, "least_direct_gap_with_spin_orbit_eV": 3.45}, "structure": {"cell": {"a": 6.984, "c": 19.13}, "sites": [["Li", "3a", 0, 0, 0], ["Li", "3a", 0, 0, 0.5014], ["Cd", "3a", 0, 0, 0.192], ["Sn", "3a", 0, 0, 0.6947], ["Br", "9b", 0.0028, 0.35, 0.2583], ["Br", "9b", 0.01, 0.628, 0.7621]], "relaxed_in": "r²SCAN+rVV10", "starting_structure": "a calculated one from the Alexandria database"}, "ground_state": {"method": "r²SCAN+rVV10", "program": "dft", "energy_above_hull_meV_per_atom": 40, "band_gap_eV": 2.84, "band_gap_with_spin_orbit_eV": 2.79, "magnetic_order": "none"}, "run_times": {"this_property": ["HSE06 single point with band energies, 2 runs (10 atoms, bands at 3 k-points): 11 s (16 k-points) and 46 s (50 k-points) on 16 vCPUs.", "HSE06+SOC single point with band energies (10 atoms, 16 k-points, bands at 3 k-points): 2.8 min on 16 vCPUs (Intel Xeon).", "Together these used 60 vCPU-minutes."]}}